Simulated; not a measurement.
{"formula": "Mn2ScO4", "space_group": "Imma", "property": "effective masses", "method": {"name": "r²SCAN+U without spin–orbit coupling or phonons, as the bare bands' conductivity masses, averaged over each edge's carriers at 300 K", "program": "The DFT code and BoltzTraP2 26.3.1"}, "notes": ["A carrier's mass is the harmonic mean over directions.", "The distance to the next band is the least at one k-point, among the states within 0.1 eV of the edge.", "The moments are held in their order, which a real crystal may have lost at 300 K. Another order, even of nearly the same energy, can halve or double a heavy mass.", "These masses can depend strongly on the U, and with the same U two codes differed by a quarter in one of our tests. Real carriers in such a crystal may hop as small polarons, which are left out.", "Coordinates of k are in the reciprocal axes of the conventional cell.", "The remaining notes are on the crystal's structure and ground state.", "In our tests on oxides, the gap in r²SCAN with a U missed measured ones by 0.5 eV on average, and was about as often too wide as too narrow.", "r²SCAN+U can choose the wrong magnetic order, or give one to a crystal that really has none."], "caution": "Some of these results are doubtful; see the notes after them.", "structure": {"cell": {"a": 5.908, "b": 6.185, "c": 9.026}, "sites": [["Mn", "4c", 0.25, 0.25, 0.25], ["Mn", "4e", 0, 0.25, 0.6323], ["Sc", "4a", 0, 0, 0], ["O", "8h", 0, 0.0381, 0.2392], ["O", "8i", 0.2322, 0.25, 0.0034]], "relaxed_in": "r²SCAN+U (U = 1.7 eV on Mn)", "starting_structure": "a calculated one from the Materials Project"}, "values": {"electron_mass_mₑ": 2.0, "electron_masses_by_direction_mₑ": {"along a": 1.1, "along b": 3.0, "along c": 4.0}, "electron_density_of_states_mass_mₑ": 3.1, "effective_density_of_conduction_states_at_300_K_per_cm3": 1.4e+20, "conduction_bottom_at": "near k = (0.51, 0.47, 0.49)", "distance_to_the_next_conduction_band_of_its_spin_eV": 2.12, "hole_mass_mₑ": 3.6, "hole_masses_by_direction_mₑ": {"along c": 2.2, "along b": 4.8, "along a": 5.8}, "hole_density_of_states_mass_mₑ": 6.1, "effective_density_of_valence_states_at_300_K_per_cm3": 3.7e+20, "valence_top_at": "Γ", "distance_to_the_next_valence_band_of_its_spin_eV": 0.25}, "ground_state": {"method": "r²SCAN+U", "program": "dft", "energy_above_hull_meV_per_atom": 36, "magnetic_order": "antiferromagnetic"}, "notes_on_the_results": {"notes": ["The gap of these bands, 0.94 eV, is well under HSE06's, 2.21, but HSE06 can overstate the gaps of such compounds, so either may be the nearer."], "on_the_method": {"known_error": "We have no test on magnets or on bands as narrow as its holes', whose masses depend strongly on the functional and the U, and whose real carriers often hop as small polarons."}}, "run_times": {"this_property": ["r²SCAN+U single point with band energies, 6 runs (14 atoms, 245 k-points, spin-polarised): from 18 s (bands at 1 k-point) to 59 s (bands at 320 k-points) on 16 vCPUs (AMD EPYC), summing to 4.0 min.", "BoltzTraP2, band interpolation and Boltzmann transport (14 atoms, 6 bands, 615 irreducible k-points): 10 s on 4 vCPUs (AMD EPYC).", "Together these used 65 vCPU-minutes."]}}